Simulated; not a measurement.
{"formula": "MnFe14Ir", "space_group": "Cmmm", "property": "plasma frequency and Fermi velocity", "method": {"name": "r²SCAN", "program": "The DFT code and BoltzTraP2 26.3.1", "known_error": "In our tests on 28 metals, its plasma frequencies missed the measured ones by 13% in the median and were mostly too high, most of all in the magnets Fe and FeSn, at 1.7 and 2.6 times the measured."}, "notes": ["The sums over the Fermi surface are at 300 K, without spin–orbit coupling. The plasma frequency is Drude's, unscreened. All electrons are taken to have one mean free path λ, which isn't calculated. Correlations that make electrons heavier are left out.", "These are the figures of the magnetic order that is given, and can change much with that order.", "The remaining notes are on the crystal's structure and ground state.", "r²SCAN puts the magnetic metals Cr, Fe and Co too low in energy beside many of their compounds, so one that has been made can seem unstable, most of all where that element is among its competing phases.", "The magnetic orders were compared without spin–orbit coupling, which is strong on Ir, and can change which is lowest.", "r²SCAN can give a metal moments that are too large, or that the real one lacks, and can choose the wrong order."], "caution": "Some of these results are doubtful; see the notes after them.", "structure": {"cell": {"a": 5.808, "b": 8.228, "c": 8.164}, "sites": [["Mn", "2a", 0, 0, 0], ["Fe", "2c", 0.5, 0, 0.5], ["Fe", "2d", 0, 0, 0.5], ["Fe", "4e", 0.25, 0.25, 0], ["Fe", "4f", 0.25, 0.25, 0.5], ["Fe", "8n", 0, 0.2463, 0.2501], ["Fe", "8o", 0.2507, 0, 0.2586], ["Ir", "2b", 0.5, 0, 0]], "relaxed_in": "r²SCAN", "starting_structure": "a calculated one from the Alexandria database"}, "values": {"plasma_frequency_eV": 4.76, "rms_fermi_velocity_1e5_m_per_s": 4.35, "resistivity_times_mean_free_path_1e-16_ohm_m2": 12.0, "lowest_plasma_frequency_eV": 4.68, "highest_plasma_frequency_eV": 4.84, "resistivity_times_mean_free_path_along_best_axis_1e-16_ohm_m2": 10.6, "resistivity_times_mean_free_path_along_worst_axis_1e-16_ohm_m2": 13.0, "spin_polarisation_of_current_percent": 54}, "ground_state": {"method": "r²SCAN", "program": "dft", "energy_above_hull_meV_per_atom": 40, "magnetic_order": "ferromagnetic"}, "notes_on_the_results": {"notes": ["The plasma frequency is 4.84 eV along a, 4.76 along b and 4.68 along c, with a root mean square of 4.76.", "The resistivity times λ is 10.6 × 10⁻¹⁶ Ω m² along a, 12.6 along c and 13.0 along b, with a harmonic mean of 12.0.", "The mean plasma frequency is 4.19 eV for the majority spin and 2.27 eV for the minority spin, which add in squares. In these sums the two spins have 0.12 and 0.44 states per eV and atom, with root-mean-square velocities of 8.12 and 2.35 × 10⁵ m/s. With one relaxation time, the current's spin polarisation is 54%, in favour of the majority spin.", "A check of the slopes at some points suggests that the interpolation makes the plasma frequency about 3% too low."]}, "run_times": {"this_property": ["r²SCAN single point with band energies, 71 runs (16 atoms, 1,024 k-points, spin-polarised): from 45 s to 2.8 min (both of those: bands at 243 k-points) on 16 vCPUs, summing to 2.2 h.", "BoltzTraP2, band interpolation and Boltzmann transport, 4 runs (16 atoms, 24 bands): from 17 s (186 irreducible k-points) to 33 s (1,232 irreducible k-points) on 4 vCPUs (AMD EPYC), summing to 90 s.", "BoltzTraP2, band interpolation and Boltzmann transport, 2 runs (16 atoms, 24 bands): 57 s (3,367 irreducible k-points) and 5.7 min (8,993 irreducible k-points) on 32 vCPUs (AMD EPYC).", "Together these used 39 vCPU-hours."]}}